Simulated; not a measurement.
{"formula": "ZnO", "crystal": "ZnO", "space_group": "P6_3mc", "property": "how much a point defect lowers the lattice thermal conductivity", "of": {"defect": "Mn on Zn's site", "site": "2b (0.3333, 0.6667, -0.0003)", "charge": 0, "unpaired_electrons": 5, "guest's_distance_from_that_site_in_r²SCAN_Å": 0.01, "masses_amu": {"Mn": 54.9, "Zn": 65.4}, "1e20_per_cm3_as_percent_of_the_atoms": 0.12}, "series": ["Defects on Zn's site in ZnO, at a charge of 0, as scatterers of heat", "Mn on Zn's site in ZnO, at each charge, as a scatterer of heat", "Mn on Zn's site in different crystals, at a charge of 0, as a scatterer of heat"], "method": {"programs": "VASP 6.6.1 for the forces, phono3py 4.13 for three-phonon scattering and the Boltzmann equation, FourPhonon 1.3 for four-phonon scattering, and our own scripts for the sum over the three lowest branches, isotope scattering (by Tamura's formula), relaxations, force constants and T-matrix", "steps": ["The defect's spin and starting structure were taken from a separate search of ours in VASP, among several structures. By that search's energies in r²SCAN, set against HSE06's band edges, this is its stable charge for Fermi levels from 1.41 to 2.54 eV above the valence-band top, in a gap of 2.54 eV.", "It was relaxed in r²SCAN in supercells of 72 and 192 sites, and from r²SCAN's structure in HSE06 and in PBEsol in 72, each at that method's own lattice constants, with its spin held. Since one k-point can distort a defect in the small supercell, r²SCAN relaxed it there with 3 symmetric ones, and the force that one alone then leaves was taken out of the other two methods' relaxations. Its distances and stretching constants are given for the large supercell in r²SCAN, and for the small one in the other two. ", "In each of those, force constants were calculated for the guest and its first neighbours, and for any far-moved or spin-bearing atoms and their neighbours, by moves of ±0.02 Å, with symmetry used for equivalent atoms. In r²SCAN's small supercell that was done for the nearest 18 atoms, out to about the second neighbours, and every method takes the outer ones' part from there. HSE06 and PBEsol take the change from the small supercell to the large one from r²SCAN. Further out, to about 9 Å, the change in the force constants comes from the defect's strain and the pure crystal's third-order constants.", "Each phonon's rate of scattering is the T-matrix's, which holds to all orders for one defect in an endless crystal (after Mingo and others, 2010). It's averaged over the defect's orientations, multiplied by the concentration, and added to the phonon's other rates. A rate that is given for a frequency is a weighted mean over the phonons within about 12% of it, each scaled to it as the fourth power (or within about 20% and as the square, for the pure crystal's). So near a sharp resonance it can be far from the rate at that very frequency. Mass and bonds interfere, so their separate parts don't add up to the whole. A resonance here is a frequency at which one scattering channel's phase shift rises through an odd multiple of π/2, where that channel scatters as strongly as it can. It may be sharp or very broad, and is counted only if the shift goes on by at least 0.1π before it falls back. The shifts are found with the crystal's spectrum smoothed over about 0.2% of its highest frequency, so a resonance that needs a sharper feature of that spectrum, such as a flat band's edge, isn't counted. In 200 tests on coarser grids of frequencies and wavevectors, 96% gave the same result within 3%. In the others the lowest resonance moved by up to 60%, or was found on only one grid.", "The pure crystal was relaxed in each method, at 0 K and with no thermal expansion. HSE06's was relaxed in r²SCAN with the hybrid's change in the forces and stress added, as found in a supercell of 72 atoms.", "Its harmonic force constants come from moving each atom by ±0.02 Å, in r²SCAN in a supercell of 192 atoms. HSE06's and PBEsol's are those, plus the method's own difference from r²SCAN in 72 atoms. Each supercell has one k-point, away from Γ, and a cutoff of 420 eV. The dipoles' long-range part has VASP's Born charges in PBEsol, and the electronic permittivity in r²SCAN from our DFT code. It's multiplied by 1.09 in HSE06 and 0.88 in PBEsol, as fitted to their distant force constants.", "Its third- and fourth-order constants were fitted to the forces in small, randomly shaken supercells, in r²SCAN and in PBEsol. HSE06 has no fit of its own. It takes r²SCAN's, with the third order multiplied by 0.94, the ratio of the two methods' cubic forces in one shaken supercell.", "The conductivity is the lattice's alone, with three-phonon, four-phonon and natural isotope scattering, and is a mean over directions unless one is named. Relaxation times were summed over a mesh of 10,625 wavevectors, except in the three lowest branches, which our own script summed over 6,000 distinct ones that crowd towards Γ. There the three- and four-phonon rates are interpolated, with the three-phonon ones near Γ calculated on meshes two and four times as fine. For longer waves than were calculated, both are taken to fall as the square of the frequency. What the full solution of the Boltzmann equation adds to the relaxation times' result was taken from a mesh of 2,025 wavevectors, and the tunnelling between branches was added."], "known_error": "This method missed our pass mark against measurements at 300 K. For 11 impurities that give few free carriers, r²SCAN's added thermal resistivity is typically off by a factor of 1.6, either way, where the mark was 1.5. The worst three are off by 2.5 to 3, and the conductivity itself typically by 22%. Of 21 pairs of their samples that differ clearly, 15 are in the right order. A twelfth impurity gave no result. No oxide is in that check. The change in the force constants is cut off beyond the nearest atoms, in every method alike. Against r²SCAN's own forces for a frozen sound wave, on ten dopants, that put the bonds' part of the scattering off by about 10% in the middle of the acoustic band, and by a typical factor of 1.5 (2.7 at worst) at the lowest frequencies tested, either way. Against published calculations of 12 defects, r²SCAN's added resistivity is within 40% for nine. For three shallow dopants it's about two to four times smaller than theirs, which we haven't explained."}, "results": {"r²SCAN": {"mean_conductivity_at_300_K_W_per_m_K": {"pure": 45.6, "1e17 per cm³": 45.6, "1e18 per cm³": 45.6, "1e19 per cm³": 45.3, "1e20 per cm³": 43.2, "1e21 per cm³": 32.0}, "defects_per_cm3_that_lower_it_by": {"a tenth": 2.1e+20, "half": "over 1e21"}, "with_1e20_defects_per_cm3": {"fall_at_300_K_percent": 5.2, "added_thermal_resistivity_at_300_K_m_K_per_kW": 1.2, "conductivity_at_300_K_with_part_of_the_scattering_W_per_m_K": {"the change of mass alone": 45.2, "the change of the bonds alone": 42.1}, "other_conductivities_W_per_m_K": {"across c, at 300 K": {"pure": 44.1, "with_defects": 41.9}, "along c, at 300 K": {"pure": 48.6, "with_defects": 45.9}, "at 200 K": {"pure": 77.9, "with_defects": 71.2}, "at 400 K": {"pure": 31.5, "with_defects": 30.4}, "at 600 K": {"pure": 18.9, "with_defects": 18.4}, "with boundaries that limit free paths to 20 nm, at 300 K": {"pure": 11.0, "with_defects": 10.8}, "with boundaries that limit free paths to 100 nm, at 300 K": {"pure": 22.2, "with_defects": 21.2}, "with boundaries that limit free paths to 1000 nm, at 300 K": {"pure": 36.3, "with_defects": 34.3}}, "below_which_half_of_the_heat_is_carried_by_relaxation_times_at_300_K": {"frequency_THz": {"pure": 2.4}, "free_path_nm": {"pure": 98}}, "mean_scattering_rates_of_phonons_at_300_K_per_ns": {"1.5 THz": {"by_the_defects": 0.39, "by_their_mass_alone": 0.024, "by_their_bonds_alone": 0.45, "in_the_pure_crystal": 14}, "2 THz": {"by_the_defects": 1.3, "by_their_mass_alone": 0.086, "by_their_bonds_alone": 1.9, "in_the_pure_crystal": 22}, "3 THz": {"by_the_defects": 11, "by_their_mass_alone": 1.2, "by_their_bonds_alone": 16, "in_the_pure_crystal": 72}, "4 THz": {"by_the_defects": 7.5, "by_their_mass_alone": 2.2, "by_their_bonds_alone": 12, "in_the_pure_crystal": 120}}}, "lowest_resonance": "none up to 5.8 THz, below which over 90% of the pure crystal's heat is carried", "the_guest's_neighbours": [{"to": "3 O", "distance_Å": 2.03, "stretching_constant_eV_per_Å2": 6.3}, {"to": "1 O", "distance_Å": 2.04, "stretching_constant_eV_per_Å2": 5.7}], "Zn's_neighbours_in_the_pure_crystal": [{"to": "3 O", "distance_Å": 1.97, "stretching_constant_eV_per_Å2": 6.0}, {"to": "1 O", "distance_Å": 1.98, "stretching_constant_eV_per_Å2": 5.6}], "principal_stiffnesses_against_moving_that_atom_alone_eV_per_Å2": {"Mn": [10.1, 10.9, 10.9], "Zn in the pure crystal": [10.8, 11.5, 11.5]}}, "HSE06": {"mean_conductivity_at_300_K_W_per_m_K": {"pure": 51.5, "1e17 per cm³": 51.5, "1e18 per cm³": 51.5, "1e19 per cm³": 51.4, "1e20 per cm³": 50.0, "1e21 per cm³": 40.8}, "defects_per_cm3_that_lower_it_by": {"a tenth": 3.8e+20, "half": "over 1e21"}, "with_1e20_defects_per_cm3": {"fall_at_300_K_percent": 3.0, "added_thermal_resistivity_at_300_K_m_K_per_kW": 0.6, "conductivity_at_300_K_with_part_of_the_scattering_W_per_m_K": {"the change of mass alone": 51.1, "the change of the bonds alone": 49.2}, "other_conductivities_W_per_m_K": {"across c, at 300 K": {"pure": 50.4, "with_defects": 49.1}, "along c, at 300 K": {"pure": 53.7, "with_defects": 51.9}, "at 200 K": {"pure": 88.8, "with_defects": 84.4}, "at 400 K": {"pure": 35.4, "with_defects": 34.7}, "at 600 K": {"pure": 21.1, "with_defects": 20.8}, "with boundaries that limit free paths to 20 nm, at 300 K": {"pure": 11.0, "with_defects": 10.9}, "with boundaries that limit free paths to 100 nm, at 300 K": {"pure": 22.6, "with_defects": 22.1}, "with boundaries that limit free paths to 1000 nm, at 300 K": {"pure": 39.1, "with_defects": 37.9}}, "below_which_half_of_the_heat_is_carried_by_relaxation_times_at_300_K": {"frequency_THz": {"pure": 2.3}, "free_path_nm": {"pure": 140}}, "mean_scattering_rates_of_phonons_at_300_K_per_ns": {"1.5 THz": {"by_the_defects": 0.22, "by_their_mass_alone": 0.021, "by_their_bonds_alone": 0.25, "in_the_pure_crystal": 11}, "2 THz": {"by_the_defects": 0.65, "by_their_mass_alone": 0.073, "by_their_bonds_alone": 0.85, "in_the_pure_crystal": 18}, "3 THz": {"by_the_defects": 6.3, "by_their_mass_alone": 0.89, "by_their_bonds_alone": 12, "in_the_pure_crystal": 66}, "4 THz": {"by_the_defects": 3.3, "by_their_mass_alone": 2.1, "by_their_bonds_alone": 7.0, "in_the_pure_crystal": 130}}}, "lowest_resonance": "none up to 5.7 THz, below which over 90% of the pure crystal's heat is carried", "the_guest's_neighbours": [{"to": "3 O", "distance_Å": 2.04, "stretching_constant_eV_per_Å2": 6.2}, {"to": "1 O", "distance_Å": 2.05, "stretching_constant_eV_per_Å2": 5.6}], "Zn's_neighbours_in_the_pure_crystal": [{"to": "3 O", "distance_Å": 1.98, "stretching_constant_eV_per_Å2": 5.6}, {"to": "1 O", "distance_Å": 1.99, "stretching_constant_eV_per_Å2": 5.2}], "principal_stiffnesses_against_moving_that_atom_alone_eV_per_Å2": {"Mn": [10.2, 11.4, 11.4], "Zn in the pure crystal": [10.6, 11.4, 11.4]}}, "PBEsol": {"mean_conductivity_at_300_K_W_per_m_K": {"pure": 44.0, "1e17 per cm³": 43.9, "1e18 per cm³": 43.9, "1e19 per cm³": 43.4, "1e20 per cm³": 39.6, "1e21 per cm³": 25.6}, "defects_per_cm3_that_lower_it_by": {"a tenth": 1e+20, "half": "over 1e21"}, "with_1e20_defects_per_cm3": {"fall_at_300_K_percent": 9.9, "added_thermal_resistivity_at_300_K_m_K_per_kW": 2.5, "conductivity_at_300_K_with_part_of_the_scattering_W_per_m_K": {"the change of mass alone": 43.6, "the change of the bonds alone": 38.5}, "other_conductivities_W_per_m_K": {"across c, at 300 K": {"pure": 42.8, "with_defects": 38.5}, "along c, at 300 K": {"pure": 46.3, "with_defects": 41.8}, "at 200 K": {"pure": 75.2, "with_defects": 63.6}, "at 400 K": {"pure": 30.4, "with_defects": 28.2}, "at 600 K": {"pure": 17.9, "with_defects": 17.1}, "with boundaries that limit free paths to 20 nm, at 300 K": {"pure": 10.4, "with_defects": 9.83}, "with boundaries that limit free paths to 100 nm, at 300 K": {"pure": 20.8, "with_defects": 19.0}, "with boundaries that limit free paths to 1000 nm, at 300 K": {"pure": 34.5, "with_defects": 30.9}}, "below_which_half_of_the_heat_is_carried_by_relaxation_times_at_300_K": {"frequency_THz": {"pure": 2.2}, "free_path_nm": {"pure": 110}}, "mean_scattering_rates_of_phonons_at_300_K_per_ns": {"1.5 THz": {"by_the_defects": 0.81, "by_their_mass_alone": 0.026, "by_their_bonds_alone": 0.92, "in_the_pure_crystal": 13}, "2 THz": {"by_the_defects": 3.4, "by_their_mass_alone": 0.094, "by_their_bonds_alone": 4.7, "in_the_pure_crystal": 22}, "3 THz": {"by_the_defects": 19, "by_their_mass_alone": 1.3, "by_their_bonds_alone": 24, "in_the_pure_crystal": 77}, "4 THz": {"by_the_defects": 16, "by_their_mass_alone": 2.4, "by_their_bonds_alone": 19, "in_the_pure_crystal": 120}}}, "lowest_resonance": "none up to 5.6 THz, below which over 90% of the pure crystal's heat is carried", "the_guest's_neighbours": [{"to": "4 O", "distance_Å": 2.01, "stretching_constant_eV_per_Å2": 5.9}], "Zn's_neighbours_in_the_pure_crystal": [{"to": "4 O", "distance_Å": 1.97, "stretching_constant_eV_per_Å2": 5.6}], "principal_stiffnesses_against_moving_that_atom_alone_eV_per_Å2": {"Mn": [9.2, 9.7, 9.7], "Zn in the pure crystal": [10.4, 10.9, 10.9]}}}, "agreement": "At 300 K, 1e20 of these defects per cm³ lower the mean conductivity by 5.2% in r²SCAN, 3% in HSE06 and 9.9% in PBEsol. So the methods disagree on the added resistivity, whose largest value is 4.20 times the smallest. Beside that of the Zn that it replaces, the guest's mean stiffness is 6% lower in r²SCAN, 2% lower in HSE06 and 11% lower in PBEsol. In every method the change of the bonds alone scatters more than that of mass. None of them has a resonance in the range that was searched.", "structure": {"host": {"cell_in_Å": {"r²SCAN": {"a": 3.241, "c": 5.22}, "HSE06": {"a": 3.255, "c": 5.244}, "PBEsol": {"a": 3.236, "c": 5.225}}, "sites_in_r²SCAN": [["Zn", "2b", 0.3333, 0.6667, -0.0003], ["O", "2b", 0.3333, 0.6667, 0.3793]], "starting_structure": "a measured one from the Crystallography Open Database"}, "the_guest's_place_in_r²SCAN_as_fractions_of_the_cell": [0.334, 0.667, 0.998], "nearby_atoms_in_r²SCAN_in_Å_from_the_guest_with_x_along_a_and_y_in_the_plane_of_a_and_b": [["Mn", 0.0, 0.0, 0.0], ["O", 1.67, -0.96, -0.64], ["O", 0.0, 1.93, -0.64], ["O", -1.67, -0.96, -0.64], ["O", 0.0, 0.0, 2.04], ["Zn", 1.63, -0.94, -2.62], ["O", 0.0, 0.0, -3.22], ["Zn", 0.0, 1.88, -2.62], ["Zn", -1.64, -0.94, -2.62], ["Zn", 1.62, -0.94, 2.64], ["Zn", 0.0, 1.88, 2.64], ["Zn", -1.63, -0.94, 2.64], ["Zn", -1.63, 2.82, 0.01], ["Zn", 1.63, -2.82, 0.01], ["Zn", 3.26, 0.0, 0.01], ["Zn", 1.63, 2.82, 0.01], ["Zn", -3.26, 0.0, 0.01], ["Zn", -1.63, -2.82, 0.01]]}, "notes": {"on all the methods": ["These values are for this defect alone, spread at random, with no clusters or precipitates. The higher concentrations may be far more than the crystal can dissolve.", "Scattering by the defect's spin, or by its hopping between equivalent distortions, is left out.", "Spin–orbit coupling is left out.", "In r²SCAN, the added resistivity at 1e20 per cm³ changes by 3.3% without the finest mesh of wavevectors, by relaxation times, and by 3.7% if the second neighbours' own force constants come from the strain alone.", "The pure crystal's own force constants and scattering rates were calculated once beforehand, in 715 core-hours, which the runs below leave out."]}, "run_times": ["r²SCAN relaxation in VASP, 4 runs (72 to 192 atoms): 953 to 14,285 s each on 32 vCPUs (AMD EPYC).", "r²SCAN relaxation in VASP (72 atoms): 2,152 s on 16 vCPUs (AMD EPYC).", "r²SCAN force constants in VASP, 7 runs (72 atoms): 1,274 to 2,015 s each on 16 vCPUs (AMD EPYC, Intel Xeon).", "the change in the force constants, and the supercell's stability, 8 runs: 1 to 2 s each on 4 vCPUs (AMD EPYC, Intel Xeon).", "r²SCAN force constants in VASP, 3 runs (192 atoms): 9,514 to 13,101 s each on 32 vCPUs (AMD EPYC).", "the T-matrix, and the Boltzmann equation in phono3py, 3 runs: 182 to 265 s each on 16 vCPUs (AMD EPYC, Intel Xeon).", "the scattering's phase shifts, for any resonances, 3 runs: 55 to 83 s each on 16 vCPUs (AMD EPYC, Intel Xeon).", "HSE06 relaxation in VASP (72 atoms): 1,694 s on 32 vCPUs (Intel Xeon).", "HSE06 single point, with the orbitals' phases, in VASP (72 atoms): 677 s on 32 vCPUs (Intel Xeon).", "HSE06 force constants in VASP, 3 runs (72 atoms): 2,765 to 3,870 s each on 32 vCPUs (AMD EPYC, Intel Xeon).", "PBEsol relaxation in VASP (72 atoms): 731 s on 16 vCPUs (AMD EPYC).", "PBEsol force constants in VASP (72 atoms): 2,093 s on 16 vCPUs (Intel Xeon)."]}